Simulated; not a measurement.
{"formula": "CaY2S4", "space_group": "Pnma", "property": "point defect", "of": {"defect": "F on S's site", "site": ["S", "4c", 0.0288, 0.25, 0.8824]}, "method": {"name": "HSE06 supercell at one k-point, with the atoms held where r²SCAN left them after a search in PBEsol, and corrected for its size", "program": "VASP 6.6.1, with our DFT code for the band gap and the permittivities, and pydefect 0.10.1 for the correction"}, "notes": ["Only the nearest neighbours are listed, so longer bonds may be left out.", "The remaining notes are on the crystal's structure and ground state.", "The gap in r²SCAN is typically 20 to 30% too narrow, by our tests."], "caution": "Some of these results are doubtful; see the notes after them.", "structure": {"cell": {"a": 12.997, "b": 3.898, "c": 13.133}, "sites": [["Ca", "4c", 0.1298, 0.25, 0.0819], ["Y", "4c", 0.3541, 0.25, 0.2967], ["Y", "4c", 0.3917, 0.25, 0.9168], ["S", "4c", 0.0288, 0.25, 0.8824], ["S", "4c", 0.2442, 0.25, 0.4744], ["S", "4c", 0.2821, 0.25, 0.737], ["S", "4c", 0.4672, 0.25, 0.1173]], "relaxed_in": "r²SCAN", "starting_structure": "a calculated one from the Materials Project"}, "values": {"host_band_gap_eV": 2.47, "stable_charges": [1, 0], "further_charges_may_be_stable": true, "transition_levels": [{"charges": "+1/0", "above_valence_band_eV": 2.43, "below_conduction_band_eV": 0.03, "kind": "shallow donor"}]}, "ground_state": {"method": "r²SCAN", "program": "our DFT code", "energy_above_hull_meV_per_atom": 0, "magnetic_order": "none"}, "notes_on_the_results": {"notes": ["Charges from +1 to −1 were calculated, in a supercell of 84 atoms whose images lie 11.7 Å apart. There, at one mean-value k-point, away from Γ, VASP relaxed twelve defect structures with PBEsol, and then, with r²SCAN, the best at each charge that the defect held. A relaxation stops, often at its first step in the second functional, once it is predicted to gain under 4 meV more in the first or 8 meV in the second, and that gain is counted. One that runs out of steps may have up to 50 meV left. The size correction (after Kumagai and Oba) uses a static permittivity of 14.3 to 15.5 by axis. Of three sites it is on the one that is lowest at a charge of +1, by 0.11 and 0.13 eV in PBEsol. Its other charges were started only there, and on another site its levels may differ. Of the four sites that S has, only three were calculated.", "VASP then ran HSE06 on two of the defect's structures and on the perfect cell, with the atoms held. Those are the states that were stable in r²SCAN or might become so, and the hybrid hasn't tested any other charge. The valence-band top is the perfect cell's highest level, moved by r²SCAN's step from its k-point to the true top, and the gap of 2.5 eV is HSE06's by our DFT code.", "As the Fermi level rises through the gap, the defect's charge goes from +1 to 0. (+1/0) is shallow: no deeper state of its electron was found, and a hydrogen-like model with a calculated band mass of 0.51 free-electron masses binds it by roughly 0.032 eV. No negative state was found to be stable in the gap.", "Counting from the valence-band top, the study from r²SCAN's energies, in the same gap, has (+1/0) shallow, about 0.032 eV from the conduction-band bottom by a hydrogen-like model.", "At a charge of +1, it has 2 Y at 2.27 Å, where S had 2 Y at 2.72 Å and 3 Ca at 2.88 to 2.93 Å (of which 3 Ca are now 3.40 to 3.54 Å away), and lies 0.7 Å off the site.", "In HSE06 some of the charge is in a band at a charge of 0, so that state is left out.", "At a charge of −1 the extra electrons spread widely from each of the search's usual starting structures that settled in PBEsol, whose conduction band lies too low. So four distorted starting structures were relaxed again at a k-point where that band lies 0.66 eV higher. None gave a settled structure with those electrons localised in the gap. A DX centre isn't ruled out.", "These further numbers aren't settled. A state at a charge of 0 isn't counted, since some of the charge is in a band. If it is counted, then by HSE06's own states, at +1 and 0, (+1/0) lies 0.18 eV inside the conduction band. The energy of so spread an electron depends on the cell. At its one k-point, the perfect crystal's lowest empty level lies 0.34 eV above the conduction-band bottom, and the electron gains up to 0.07 eV by exchange with itself.", "A shallow level's depth isn't the hybrid's own, since the model takes its mass and permittivity from the study in r²SCAN. HSE06 often makes so wide a gap too narrow, by a few tenths of an eV or, in the widest, by over 2 eV, so levels may lie further from one edge or both than is given, and one just inside the true gap may be missed.", "The remaining notes are on the crystal's structure and ground state.", "Learned potentials relaxed some other structures of this formula and put them higher, and DFT didn't calculate them, so one may still be lower."], "on_the_method": {"known_error": "Twenty donors' levels were 0.13 eV from measured ones on average, but the eight deeper than 0.1 eV were 0.3 off and the worst 1.2."}}, "run_times": {"this_property": ["Our DFT code, r²SCAN single point (28 atoms, 20 k-points): 20 s on 4 vCPUs (AMD EPYC).", "Our DFT code, HSE06 single point (28 atoms, 24 k-points): 3.9 min on 32 vCPUs (AMD EPYC).", "Our DFT code, r²SCAN single point with band energies (28 atoms, 32 k-points, bands at 4 k-points): 10 s on 16 vCPUs (AMD EPYC).", "Our DFT code, r²SCAN DFPT Γ-point phonons, permittivity and Born charges with their ground state (28 atoms, 24 k-points, further k-points of its own for the field's response): 3.6 min on 16 vCPUs (AMD EPYC).", "pydefect, finite-size charge corrections, 12 runs: 2 to 4 s each on 4 vCPUs (AMD EPYC), summing to 33 s.", "Its runs, timed or not, include those on the perfect crystal, and the semilocal search for the defect's structures."]}}